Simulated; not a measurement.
{"formula": "TbMg2", "space_group": "P6_3/mmc", "property": "electric field gradients and quadrupole couplings", "method": {"name": "r²SCAN", "program": "our DFT code", "known_error": "In our tests on 74 crystals, 83 quadrupole couplings of various elements lay typically 10% from the measured ones, and within 25% four times in five, though small ones can be far off."}, "notes": ["The gradients are for atoms at rest. Vzz is the tensor's principal value of largest size. A coupling is the size of eQVzz/h, for the isotope's tabulated quadrupole moment Q (Stone, IAEA, INDC(NDS)-0833, 2021). A site's number counts its element's sites in the structure's order.", "In our tests on five metals of lanthanides with 4f in the core, each relaxed in both codes, our DFT code's and VASP's gradients at atoms other than the lanthanide and Pt differed by up to a quarter, and small ones and their asymmetries by more.", "Any hyperfine field from the 4f moments of Tb is left out.", "The remaining notes are on the crystal's structure and ground state.", "Tb is calculated as trivalent, with its 4f electrons held in the core, so their moment and levels are left out. Its PAW file is pslibrary's, regenerated with an added f projector that was set by agreement with VASP."], "structure": {"cell": {"a": 6.052, "c": 9.829}, "sites": [["Tb", "4f", "1/3", "2/3", 0.0655], ["Mg", "2a", 0, 0, 0], ["Mg", "6h", 0.829, 0.658, 0.25]], "relaxed_in": "r²SCAN", "starting_structure": "a measured one from the Crystallography Open Database"}, "values": {"sites": {"Tb": {"Vzz_1e21_V_per_m2": null}, "Mg1": {"Vzz_1e21_V_per_m2": 0.44, "asymmetry": 0.0, "Vzz_axis": "along c", "isotope": "25Mg", "quadrupole_coupling_size_MHz": 2.14, "highest_NQR_line_MHz": 0.642}, "Mg2": {"Vzz_1e21_V_per_m2": 0.75, "asymmetry": 0.13, "Vzz_axis": "at right angles to c", "isotope": "25Mg", "quadrupole_coupling_size_MHz": 3.6, "highest_NQR_line_MHz": 1.08}}}, "ground_state": {"method": "r²SCAN", "program": "our DFT code", "energy_above_hull_meV_per_atom": 5, "magnetic_order_without_4f_moments": "none"}, "notes_on_the_results": {"notes": ["In 10²¹ V/m², Vzz comes out as +1.29 (asymmetry 0.00) at Tb. That isn't given as a value, since the 4f electrons are frozen as a round shell, which leaves out their own gradient."]}, "run_times": {"this_property": ["Our DFT code, r²SCAN single point with electric field gradients (12 atoms, 847 k-points): 6 s on 16 vCPUs (AMD EPYC).", "Our DFT code, r²SCAN single point with electric field gradients (12 atoms, 320 k-points): 7 s on 4 vCPUs (AMD EPYC).", "Together these used 2.1 vCPU-minutes."]}}